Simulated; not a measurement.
{"formula": "K4CeDy3S8", "space_group": "R-3m", "property": "effective masses", "method": {"name": "r²SCAN+rVV10 without spin–orbit coupling or phonons, as the bare bands' conductivity masses, averaged over each edge's carriers at 300 K", "program": "Our DFT code and BoltzTraP2 26.3.1", "known_error": "We have no test on magnets or on bands as narrow as its holes', whose masses depend strongly on the functional, and whose real carriers often hop as small polarons."}, "notes": ["A carrier's mass is the harmonic mean over directions.", "The distance to the next band is the least at one k-point, among the states within 0.1 eV of the edge.", "A density-of-states mass is that of one band with both spins which would hold as many carriers.", "Real 4f levels, which are left out, can lie within the gap, and then take the place of a band edge.", "The moments are held in their order, which a real crystal may have lost at 300 K. Another order, even of nearly the same energy, can halve or double a heavy mass.", "Values are capped at 50 mₑ. A heavier mass is only rough, and the interpolation's noise can make it far too light.", "The calculated cell is nearly 4 copies of a smaller one. That folds the bands, so the next band can be the same one, brought from another wavevector.", "The remaining notes are on the crystal's structure and ground state.", "Dy is calculated as trivalent, with its 4f electrons held in the core, so their moment and levels are left out. Its PAW file is pslibrary's, regenerated with an added f projector that was set by agreement with VASP.", "r²SCAN leaves the 4f electron of trivalent Ce at the Fermi level, which can make an insulator a metal. A partly filled 4f shell has several states in r²SCAN, and a calculation can end in one that is up to 0.1 eV per atom above the lowest.", "Beside the open 4f shell of trivalent Ce, Eu or Yb, the gap in r²SCAN+rVV10 usually opens at the 4f levels, and was 4 to 8 times too narrow in our tests on five oxides.", "r²SCAN+rVV10 can choose the wrong magnetic order, or give one to a crystal that really has none."], "caution": "Some of these results are doubtful; see the notes after them.", "values": {"electron_mass_mₑ": 0.66, "electron_masses_by_direction_mₑ": {"in the ab plane": 0.61, "along c": 0.8}, "electron_density_of_states_mass_mₑ": 0.83, "effective_density_of_conduction_states_at_300_K_per_cm3": 1.9e+19, "distance_to_the_next_conduction_band_of_its_spin_eV": 0.0, "distance_to_the_conduction_bottom_of_the_other_spin_eV": 0.04, "hole_mass_mₑ": "over 50", "hole_masses_by_direction_mₑ": {"in the ab plane": "over 50", "along c": "over 50"}, "hole_density_of_states_mass_mₑ": 17, "effective_density_of_valence_states_at_300_K_per_cm3": 1.7e+21, "distance_to_the_next_valence_band_of_its_spin_eV": 2.04, "distance_to_the_valence_top_of_the_other_spin_eV": 2.01}, "structure": {"cell": {"a": 8.133, "c": 21.796}, "sites": [["K", "3a", 0, 0, 0], ["K", "9e", 0.5, 0, 0], ["Ce", "3b", 0, 0, 0.5], ["Dy", "9d", 0.5, 0, 0.5], ["S", "6c", 0, 0, 0.2344], ["S", "18h", 0.1621, 0.8379, 0.0979]], "relaxed_in": "r²SCAN+rVV10", "starting_structure": "a calculated one from the Alexandria database"}, "ground_state": {"method": "r²SCAN+rVV10", "program": "our DFT code", "energy_above_hull_meV_per_atom": 6, "magnetic_order_without_the_4f_moments_of_Dy": "ferromagnetic", "kind_of_order_is_decided_in_this_method": false}, "notes_on_the_results": {"notes": ["Two bands of one spin meet at the conduction bottom, to within 5 meV.", "Holes: 620 mₑ in the ab plane and 4900 along c, with a harmonic mean of 880. Their density-of-states mass, that of one band with both spins which would hold as many carriers as all their valleys do, is 16.9 mₑ. At the edge's own wavevector, the next band of its spin lies 2.04 eV lower. Among the states within 0.1 eV of the edge, that vertical distance is no smaller. The other spin's edge lies about 2.01 eV lower.", "The gap of these bands, 0.66 eV, is well under HSE06's, 2.81, so their edges may be other states than the real ones, or have other shapes.", "The conduction band may be cerium's 4f, which r²SCAN misplaces.", "The remaining notes are on the crystal's structure and ground state.", "The magnetic order is undecided, since the lowest states are too close to rank with confidence."]}, "run_times": {"this_property": ["Our DFT code, r²SCAN+rVV10 single point with band energies, 6 runs (16 atoms, 128 k-points, spin-polarised): from 17 s (bands at 19 k-points) to 50 s (bands at 320 k-points) on 16 vCPUs (AMD EPYC), summing to 3.2 min.", "BoltzTraP2, band interpolation and Boltzmann transport (16 atoms, 7 bands, 264 irreducible k-points): 8 s on 4 vCPUs (AMD EPYC).", "Together these used 53 vCPU-minutes."]}}